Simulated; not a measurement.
{"series": "Ions by the loss of Cl from TiClₙ, in the gas", "what_changes": "the number of Cl ligands, n", "about": "These values are gathered from the members' own records, and the series may have further members that aren't given here. A pair of members is compared in the methods that have both. The methods disagree on it if two put it in opposite orders, each by more than any stated margin, and it's otherwise too close to tell if one is within that margin. Signs are counted likewise. A percentage is null where the mean size is within the margin. Agreement between methods doesn't show that they're right.", "quantities": [{"quantity": "the threshold at 0 K of dissociative attachment, with the electron on what is lost, in eV", "methods_and_checks": ["A threshold is the least energy that an electron has to bring for the parts at rest, with no barrier or resonance calculated, and a negative one means that the step gives out energy. Single points in PySCF, in a triple-zeta basis with diffuse functions (quadruple zeta for CCSD(T)), on ωB97X-D3(BJ) structures, with a shared spin–orbit shift and, unless the value is vertical, zero-point energy. A member may never have been made. Each ion has the lowest form that any start reached. Other isomers weren't searched for, and may lie lower. Thresholds of attachment aren't checked against measurements."], "members": [{"member": "e⁻ + TiCl → Ti + Cl⁻", "note": "The methods disagree on the spin of Ti: the quintet is lower in r²SCAN-D4, by up to 0.37 eV. The relaxed Ti is taken as the triplet in every method.", "ωB97M-V": 0.75, "PBE0-D3(BJ)": 1.18, "r²SCAN-D4": 1.58, "B2GP-PLYP-D3(BJ)": 0.77, "CCSD(T)": 0.7}, {"member": "e⁻ + TiCl3 → TiCl2 + Cl⁻", "ωB97M-V": 0.8, "PBE0-D3(BJ)": 0.94, "r²SCAN-D4": 1.13, "B2GP-PLYP-D3(BJ)": 0.96, "CCSD(T)": 1.04}, {"member": "e⁻ + TiCl4 → TiCl3 + Cl⁻", "note": "ωB97M-V is 0.41 eV from CCSD(T) for this value, so the main value is unsure. CCSD(T) is unsure, since its triples move it by 0.64 eV for this value.", "ωB97M-V": 0.03, "PBE0-D3(BJ)": 0.27, "r²SCAN-D4": 0.58, "B2GP-PLYP-D3(BJ)": 0.51, "CCSD(T)": 0.44}], "agreement": {"margin": 0.05, "all methods": {"on_each_member's_sign": {"agree": 2, "disagree": 0, "too_close_to_tell": 1}, "on_each_pair's_order": {"agree": 2, "disagree": 1}}, "PBE0-D3(BJ) against ωB97M-V": {"on_each_member's_sign": {"agree": 2, "disagree": 0, "too_close_to_tell": 1}, "on_each_pair's_order": {"agree": 2, "disagree": 0, "too_close_to_tell": 1}, "mean_difference": 0.27, "mean_absolute_difference_as_percent_of_the_mean_size": 51.3, "mean_absolute_difference_in_changes_between_members_as_percent_of_their_mean_size": 37.7}, "r²SCAN-D4 against ωB97M-V": {"on_each_member's_sign": {"agree": 2, "disagree": 0, "too_close_to_tell": 1}, "on_each_pair's_order": {"agree": 2, "disagree": 0, "too_close_to_tell": 1}, "mean_difference": 0.57, "mean_absolute_difference_as_percent_of_the_mean_size": 108.2, "mean_absolute_difference_in_changes_between_members_as_percent_of_their_mean_size": 64.9}, "B2GP-PLYP-D3(BJ) against ωB97M-V": {"on_each_member's_sign": {"agree": 2, "disagree": 0, "too_close_to_tell": 1}, "on_each_pair's_order": {"agree": 2, "disagree": 0, "too_close_to_tell": 1}, "mean_difference": 0.22, "mean_absolute_difference_as_percent_of_the_mean_size": 41.8, "mean_absolute_difference_in_changes_between_members_as_percent_of_their_mean_size": 59.7}, "CCSD(T) against ωB97M-V": {"on_each_member's_sign": {"agree": 2, "disagree": 0, "too_close_to_tell": 1}, "on_each_pair's_order": {"agree": 2, "disagree": 0, "too_close_to_tell": 1}, "mean_difference": 0.2, "mean_absolute_difference_as_percent_of_the_mean_size": 44.3, "mean_absolute_difference_in_changes_between_members_as_percent_of_their_mean_size": 59.7}}}, {"quantity": "the threshold at 0 K of dissociative ionisation, in eV", "methods_and_checks": ["A threshold is the least energy that an electron has to bring for the parts at rest, with no barrier or resonance calculated, and a negative one means that the step gives out energy. Single points in PySCF, in a triple-zeta basis with diffuse functions (quadruple zeta for CCSD(T)), on ωB97X-D3(BJ) structures, with a shared spin–orbit shift and, unless the value is vertical, zero-point energy. A member may never have been made. Each ion has the lowest form that any start reached. Other isomers weren't searched for, and may lie lower. The check that follows covers only the members that are marked as within it. On 16 measured thresholds of dissociative ionisation (of halomethanes, three hydrides and three carbonyls), ωB97M-V is off by a mean of 0.25 eV (2.1%), which passes the limit of 3% that was set beforehand, as do its trends."], "members": [{"member": "e⁻ + TiCl → Ti⁺ + Cl + 2 e⁻", "note": "ωB97M-V is 0.38 eV from CCSD(T) for this value, so the main value is unsure.", "ωB97M-V": 10.93, "PBE0-D3(BJ)": 11.12, "r²SCAN-D4": 11.27, "B2GP-PLYP-D3(BJ)": 11.09, "CCSD(T)": 11.31}, {"member": "e⁻ + TiCl4 → TiCl3⁺ + Cl + 2 e⁻", "ωB97M-V": 12.79, "PBE0-D3(BJ)": 12.77, "r²SCAN-D4": 12.82, "B2GP-PLYP-D3(BJ)": 12.77, "CCSD(T)": 12.82}], "agreement": {"margin": 0.05, "all methods": {"on_each_member's_sign": {"agree": 2, "disagree": 0}, "on_each_pair's_order": {"agree": 1, "disagree": 0}}, "PBE0-D3(BJ) against ωB97M-V": {"on_each_member's_sign": {"agree": 2, "disagree": 0}, "on_each_pair's_order": {"agree": 1, "disagree": 0}, "mean_difference": 0.085, "mean_absolute_difference_as_percent_of_the_mean_size": 0.9, "mean_absolute_difference_in_changes_between_members_as_percent_of_their_mean_size": 11.3}, "r²SCAN-D4 against ωB97M-V": {"on_each_member's_sign": {"agree": 2, "disagree": 0}, "on_each_pair's_order": {"agree": 1, "disagree": 0}, "mean_difference": 0.185, "mean_absolute_difference_as_percent_of_the_mean_size": 1.6, "mean_absolute_difference_in_changes_between_members_as_percent_of_their_mean_size": 16.7}, "B2GP-PLYP-D3(BJ) against ωB97M-V": {"on_each_member's_sign": {"agree": 2, "disagree": 0}, "on_each_pair's_order": {"agree": 1, "disagree": 0}, "mean_difference": 0.07, "mean_absolute_difference_as_percent_of_the_mean_size": 0.8, "mean_absolute_difference_in_changes_between_members_as_percent_of_their_mean_size": 9.7}, "CCSD(T) against ωB97M-V": {"on_each_member's_sign": {"agree": 2, "disagree": 0}, "on_each_pair's_order": {"agree": 1, "disagree": 0}, "mean_difference": 0.205, "mean_absolute_difference_as_percent_of_the_mean_size": 1.7, "mean_absolute_difference_in_changes_between_members_as_percent_of_their_mean_size": 18.8}}}, {"quantity": "the threshold at 0 K of dissociative attachment, with the electron on what remains, in eV", "methods_and_checks": ["A threshold is the least energy that an electron has to bring for the parts at rest, with no barrier or resonance calculated, and a negative one means that the step gives out energy. Single points in PySCF, in a triple-zeta basis with diffuse functions (quadruple zeta for CCSD(T)), on ωB97X-D3(BJ) structures, with a shared spin–orbit shift and, unless the value is vertical, zero-point energy. A member may never have been made. Each ion has the lowest form that any start reached. Other isomers weren't searched for, and may lie lower. Thresholds of attachment aren't checked against measurements."], "members": [{"member": "e⁻ + TiCl → Ti⁻ + Cl", "ωB97M-V": 4.27, "PBE0-D3(BJ)": 4.32, "r²SCAN-D4": 4.32, "B2GP-PLYP-D3(BJ)": 4.39, "CCSD(T)": 4.33}, {"member": "e⁻ + TiCl4 → TiCl3⁻ + Cl", "note": "ωB97M-V is 0.57 eV from CCSD(T) for this value, so the main value is unsure. CCSD(T) is unsure, since its triples move it by 1.02 eV for this value.", "ωB97M-V": 1.43, "PBE0-D3(BJ)": 1.76, "r²SCAN-D4": 2.32, "B2GP-PLYP-D3(BJ)": 2.01, "CCSD(T)": 2.0}], "agreement": {"margin": 0.05, "all methods": {"on_each_member's_sign": {"agree": 2, "disagree": 0}, "on_each_pair's_order": {"agree": 1, "disagree": 0}}, "PBE0-D3(BJ) against ωB97M-V": {"on_each_member's_sign": {"agree": 2, "disagree": 0}, "on_each_pair's_order": {"agree": 1, "disagree": 0}, "mean_difference": 0.19, "mean_absolute_difference_as_percent_of_the_mean_size": 6.7, "mean_absolute_difference_in_changes_between_members_as_percent_of_their_mean_size": 9.9}, "r²SCAN-D4 against ωB97M-V": {"on_each_member's_sign": {"agree": 2, "disagree": 0}, "on_each_pair's_order": {"agree": 1, "disagree": 0}, "mean_difference": 0.47, "mean_absolute_difference_as_percent_of_the_mean_size": 16.5, "mean_absolute_difference_in_changes_between_members_as_percent_of_their_mean_size": 29.6}, "B2GP-PLYP-D3(BJ) against ωB97M-V": {"on_each_member's_sign": {"agree": 2, "disagree": 0}, "on_each_pair's_order": {"agree": 1, "disagree": 0}, "mean_difference": 0.35, "mean_absolute_difference_as_percent_of_the_mean_size": 12.3, "mean_absolute_difference_in_changes_between_members_as_percent_of_their_mean_size": 16.2}, "CCSD(T) against ωB97M-V": {"on_each_member's_sign": {"agree": 2, "disagree": 0}, "on_each_pair's_order": {"agree": 1, "disagree": 0}, "mean_difference": 0.315, "mean_absolute_difference_as_percent_of_the_mean_size": 11.1, "mean_absolute_difference_in_changes_between_members_as_percent_of_their_mean_size": 18.0}}}]}